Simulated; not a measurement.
{"formula": "Ca2Zn4Ga3Sn", "space_group": "P-4m2", "property": "Bader charges", "method": {"name": "r²SCAN, with Bader's analysis of the density", "program": "our DFT code", "known_error": "In our tests on over 100 crystals, our DFT code's and VASP's mean charges of an element differed by 0.01 e in the median, and by about 0.3 e at most, in perchlorates, where our DFT code's match a calculation with all the electrons."}, "notes": ["Sites are numbered by element in the order of the structure's list, and are given only where an element's atoms differ by 0.05 e or more.", "A Bader charge is not an oxidation state: in a salt it's usually smaller, and in an alloy it also counts how the atoms share the space.", "Our own script averages the atoms' charges, and gives any maximum of the density on a bond between two like atoms of a non-metal or metalloid to those atoms.", "Electrons between the atoms, as in an electride, count as an atom's unless the density has a maximum there.", "The values leave out spin–orbit coupling.", "The remaining notes are on the crystal's structure and ground state.", "r²SCAN puts grey tin, the reference for Sn, about 0.1 eV per atom too far below white tin, the metal (against the real difference in Mehl et al., arXiv:2010.07168). So a metal's formation energy can be about 0.1 eV too high for each Sn atom, as our fit to measured intermetallics also finds, with a wide scatter. That changes its energy above the hull only where elemental Sn is a competing phase."], "values": {"mean_charges_e": {"Ca": 1.4, "Zn": -0.27, "Ga": -0.48, "Sn": -0.29}, "charges_of_unlike_sites_e": {"Zn1": -0.16, "Zn2": -0.16, "Zn3": -0.37, "Ga1": -0.26, "Ga2": -0.6}, "mean_basin_volumes_Å3": {"Ca": 14.8, "Zn": 19.1, "Ga": 22.0, "Sn": 26.4}}, "structure": {"cell": {"a": 4.219, "c": 11.132}, "sites": [["Ca", "2g", 0, 0.5, 0.2354], ["Zn", "1a", 0, 0, 0], ["Zn", "1b", 0.5, 0.5, 0], ["Zn", "2g", 0, 0.5, 0.6511], ["Ga", "1c", 0.5, 0.5, 0.5], ["Ga", "2g", 0, 0.5, 0.8698], ["Sn", "1d", 0, 0, 0.5]], "relaxed_in": "r²SCAN", "starting_structure": "a calculated one from the Alexandria database"}, "ground_state": {"method": "r²SCAN", "program": "our DFT code", "energy_above_hull_meV_per_atom": 44, "magnetic_order": "none"}, "run_times": {"this_property": ["Our DFT code, r²SCAN single point with Bader charges (10 atoms, 432 k-points): 42 s on 4 vCPUs (AMD EPYC)."]}}